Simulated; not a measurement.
{"formula": "Hf6Co5Ru", "space_group": "Immm", "property": "Mössbauer parameters", "of": {"nucleus": "99Ru"}, "method": {"name": "r²SCAN", "program": "dft", "known_error": "In our tests its isomer shifts missed 11 measured ones by 0.06 mm/s on average, of a range of 1.9."}, "notes": ["The parameters are for atoms at rest. Velocities are for the γ ray of 89.4 keV. The coupling is eQVzz, for the excited level's tabulated quadrupole moment Q of +231 mb (Stone, IAEA, INDC(NDS)-0833, 2021).", "The hyperfine field rests on the calculated magnetic order, leaves out its orbital and dipolar parts, which can be as large, and isn't given as a value. In our tests on two oxides, with parallel spins, it was 0.9 and 2.9 times the measured one.", "The isomer shift is against Ru metal, from the density at the nucleus by a straight line that is fitted to the measured shifts of 11 sites. Four of those are complex ions, which we calculated in salts of our own choice. We haven't compared this nucleus's calculated couplings with measured ones.", "Spin–orbit coupling is left out, which can move the gradients at and beside Hf. In our tests it moved some heavy elements' by next to nothing, and Bi's in Bi₂Se₃ by over half.", "The gradients are those of the magnetic state, whose order, uneven filling of the orbitals or slight distortion can give a site a gradient or an asymmetry that the structure's symmetry forbids.", "The remaining notes are on the crystal's structure and ground state.", "r²SCAN puts the magnetic metals Cr, Fe and Co too low in energy beside many of their compounds, so one that has been made can seem unstable, most of all where that element is among its competing phases.", "r²SCAN can give a metal moments that are too large, or that the real one lacks, and can choose the wrong order."], "structure": {"cell": {"a": 4.501, "b": 6.355, "c": 13.52}, "sites": [["Hf", "4g", 0, 0.2475, 0], ["Hf", "8l", 0, 0.2511, 0.3323], ["Co", "2b", 0, 0.5, 0.5], ["Co", "4i", 0, 0, 0.1661], ["Co", "4j", 0.5, 0, 0.3338], ["Ru", "2c", 0.5, 0.5, 0]], "relaxed_in": "r²SCAN", "starting_structure": "a calculated one from the Alexandria database"}, "values": {"sites": {"Ru": {"isomer_shift_mm_per_s": 0.17, "quadrupole_coupling_mm_per_s": -0.07, "Vzz_1e21_V_per_m2": -0.91, "asymmetry": 0.64, "Vzz_axis": "along c", "contact_hyperfine_field_T": null}}}, "ground_state": {"method": "r²SCAN", "program": "dft", "energy_above_hull_meV_per_atom": 15, "magnetic_order": "ferromagnetic"}, "notes_on_the_results": {"notes": ["At Ru the calculation gives a contact hyperfine field of +31.5 T, counted as positive along the crystal's net spin moment.", "By Löwdin's projections, Ru's d orbitals hold 7.42 electrons, and dxy + dx²−y² − (dxz + dyz)/2 − dz² is 0.00, with z along the axis of Vzz. These counts move charge from anions to cations, so they compare only between sites with like neighbours, and to about 0.03 electron. A positive imbalance makes Vzz more positive, but uneven p orbitals, which aren't counted, often outweigh it."]}, "run_times": {"this_property": ["r²SCAN single point with electric field gradients, 2 runs (12 atoms, spin-polarised): 2.0 min (480 k-points) and 3.0 min (960 k-points) on 16 vCPUs (Intel Xeon).", "r²SCAN single point (12 atoms, 480 k-points, spin-polarised): 90 s on 16 vCPUs (Intel Xeon).", "Together these used 1.7 vCPU-hours."]}}